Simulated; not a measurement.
{"fragment": "MoOCl4", "formula": "MoOCl4", "covered_by": "Cl*, 8 in the cell, or 6.5 a nm²", "face": "tetragonal MoSi₂(112)", "about": "Part of a network of reactions for the thermal atomic layer deposition of MoSi2 on itself. The slab was cut from the crystal at rev-vdW-DF2's lattice (a = 3.215, c = 7.867 Å), and is 8.3 Å thick, with its lowest 57% of atoms held and Si outermost. In rev-vdW-DF2 it had the lowest surface energy of 19 endings of 9 low-index faces that aren't polar, each in its smallest cell, at chemical potentials midway between those of the film's equilibria with its two neighbouring solids. In rev-vdW-DF2's tests of this slab with Cl, CO and an adatom, a finer k-mesh than the energies' moved an energy of adsorption by up to 0.02 eV (1.8%), a wider cell (where the site was the same) by 0.03 eV (2.3%), and more held layers by 0.09 eV (7.4%), where the percentages are of those energies' mean size. Its outer atoms shift off their symmetric places, in patterns that lie within 0.02 eV a cell of one another. The film is taken to be this form of the crystal, though it may grow in another, or be amorphous.", "method": "Plane-wave PAW DFT in our DFT code. rev-vdW-DF2 made the structures and vibrations, from starts that learned potentials proposed, and r²SCAN+rVV10, optB88-vdW and RPBE are single points on those structures. optB88-vdW is close kin to rev-vdW-DF2, so their agreement shows little. RPBE has no dispersion, so it binds large fragments too weakly, to the slab and to each other. A star marks what is adsorbed. Energies are electronic, with no zero-point energy unless they say so. PET-MAD ran with D3 dispersion. The slab is Mo24Si60, with its lowest 48 atoms held, in a cell of 1.24 nm² by 27.5 Å, with a dipole correction. Its k-mesh is 2×2 shifted for structures and 3×3 for energies, which are extrapolated from a Gaussian smearing of 0.2 eV. Each energy had a search for lower electronic states. rev-vdW-DF2's also tested for a magnet, and the other methods have spin only where it found one. In a bond or a structure the slab's atoms are marked (s) and the layer's (l), and z is from the slab's highest atom under the layer alone. Atoms count as bonded within 1.22 times the sum of their covalent radii plus 0.1 Å, and hollows of different stacking aren't told apart. Wavenumbers are with the slab held still, so by the reduced mass the stretch of a bond to one of its atoms is too low, by up to about half where that atom is much the lighter. The layer is held still too, so the stretch of a heavy atom's bond to one of its light atoms can be several times too low. The layer's copies are spectators, and whatever the equation names is added to them. Every structure has that same count, which stay whole on the slab but are arranged anew, and its energy is taken against the layer alone, as its own search arranged it, which needn't be the lowest way. What is added can squeeze the spectators into the rest of a small cell, which can cost more than on a wide face at this coverage. Only a metal atom that is added, bare or in a complex, may bond to spectators, and not if one of its ligands is their like. Any other bond to one counts as another species, and so as another step. Whether such a layer would form, or last at a process's temperature, isn't tested here.", "the_layer_alone_in_rev-vdW-DF2": {"copies_by_their_bonds": {"Cl to 1 Si": 6, "Cl to 1 Mo and 1 Si": 2}, "it_rebuilds_the_face": "It moves atoms of the slab by up to about 1.4 Å."}, "known_errors": ["Against 9 binding energies of H, O and small molecules on Ru, Rh and Ir, derived from measurements, the mean absolute error was 0.33 eV (29% of the mean size) in rev-vdW-DF2, 0.49 (43%) in r²SCAN+rVV10, 0.33 (29%) in optB88-vdW and 0.29 (25%) in RPBE. In rev-vdW-DF2, all of them were too strong. RPBE's error is mostly that of NH₃ and two alkanes, which it binds too weakly or not at all. In rev-vdW-DF2, 7 differences between them of over 0.2 eV (0.61 on average) were 25% off, and 100% had the right sign. So rev-vdW-DF2 missed our pass mark (0.2 eV and 25%, with differences under 50% off and 85% right in sign). Trends between faces are barely tested. No measured case had a halogen, a precursor or a large ligand, or was on Mo or a compound.", "In all 26 whole reactions that were checked against tabulated enthalpies (of metal halides, carbonyls and RuO₄), all four methods put the way from the gaseous precursor to the film too far uphill, by a mean 1.6 to 1.9 eV a molecule (47% to 57% of the mean size). Their spread doesn't show this error, and how it's shared among the steps is unknown.", "That check is of clean faces. Among spectators only two values were checked, water's binding among O on Ru and CO's barrier to burning among O on Rh (with 0.44 of a layer, against the measured 0.5), and the mean absolute error was 0.18 eV (20% of the mean size) in rev-vdW-DF2, 0.33 (37%) in r²SCAN+rVV10, 0.18 (21%) in optB88-vdW and 0.27 (30%) in RPBE. These are too few for a pass.", "A lower arrangement may exist. A fragment that is no step's reactant has seldom had such a start.", "Of 161 random states and tops on covered faces, a search twice as long from another seed found one lower by over 0.1 eV for 29 (18%), by 1.12 eV at most, and only a higher one for 25. It found one for 1 of the 2 that had none.", "In 14 random cases with no spin in the narrower cells, VASP's r²SCAN+rVV10 gave the saddles' heights over their two ends within 0.008 eV of this program's on average (1.0% of their mean size), and 0.04 eV at worst."], "search": "The learned potential PET-MAD relaxed 112 starts, and then 176 changes to the lowest. The starts brought the free molecule down onto the layer or into a hole in it, or took its poses from the clean face, so a lower form may lie behind a barrier. Some were set aside, as it bonded to a spectator (13 starts); it broke up (7 starts); one of the slab's atoms left its site (2 starts). Another learned potential relaxed the lowest again. DFT relaxed 6 of the proposed structures.", "reaction": "MoOCl4(g) → MoOCl4*", "its_energy_eV": {"covered": {"rev-vdW-DF2": -1.13, "r²SCAN+rVV10": -1.5, "optB88-vdW": -1.3, "RPBE": 0.28, "range": "1.78 eV, 169% of their mean size (0.37 eV without RPBE)", "signs": "differ, but only by RPBE's"}, "clean": {"rev-vdW-DF2": -2.91, "r²SCAN+rVV10": -3.27, "optB88-vdW": -2.97, "RPBE": -1.55}}, "rise_from_the_clean_face_eV": {"rev-vdW-DF2": 1.79, "r²SCAN+rVV10": 1.77, "optB88-vdW": 1.66, "RPBE": 1.83, "range": "0.17 eV, 10% of their mean size (0.13 eV without RPBE)", "signs": "agree"}, "in_rev-vdW-DF2": {"bonded": "Cl to 1 Si", "bonded_on_the_clean_face": "Mo to 1 Mo and 1 Si; Cl to 1 Si (×3)", "bonds_to_the_slab_Å": {"Cl4–Si(s)": [2.19]}, "own_bonds_Å": {"Mo1–Cl2": 2.27, "Mo1–Cl3": 2.27, "Mo1–Cl4": 2.72, "Mo1–Cl5": 2.27, "Mo1–O6": 1.69}, "bader_charge_e": -0.73, "bader_charges_e": {"Mo1": 2.05, "Cl2": -0.45, "Cl3": -0.43, "Cl4": -0.67, "Cl5": -0.45, "O6": -0.79}, "work_function_eV": {"the_layer_alone": 5.66, "with_it": 5.79}, "moment_of_the_cell_μB": 0.93, "to_the_nearest_spectators_Å": ["O6–Cl(l) 3.15", "Mo1–Cl(l) 3.71", "Mo1–Cl(l) 3.88"], "structure_Å": "Mo1 0.00 0.00 2.85; Cl2 0.33 -2.03 3.82; Cl3 -1.76 0.55 4.18; Cl4 2.22 -0.67 1.43; Cl5 1.27 1.79 3.45; O6 -0.75 -0.01 1.34; Si(s) 1.95 -0.44 -0.73; Cl(l) -3.73 0.41 0.43; Cl(l) -1.45 3.06 1.35; Cl(l) -0.66 -2.84 0.30"}, "notes": ["MoOCl4* is bound differently on the clean face (Mo to 1 Mo and 1 Si; Cl to 1 Si (×3)), so the two faces' values are of unlike states."], "doubts": ["Some of these results are doubtful; see the notes after them."], "notes_on_the_results": {"doubts": ["MoOCl4*, with the layer, moves an atom of the slab by about 1.4 Å, so it doesn't simply lie on the face as that was cut.", "In rev-vdW-DF2 1 of 6 starts of MoOCl4* didn't stay as they were. The lowest of those became MoOCl3* + Cl*, 0.24 eV below the given state, which may be short-lived.", "MoOCl4* on the clean face moves distant atoms of the slab by up to 0.46 Å, so its energy may include a change of the face itself.", "On PET-MAD 17 of 64 starts of MoOCl4* on the clean face broke up, so it may split as it lands. Its state is only the lowest that stayed whole."]}, "run_times": ["a search for a fragment's layers with the learned potential PET-MAD (102 atoms): 1,778 s on 16 vCPUs (AMD EPYC).", "anneals by molecular dynamics, and relaxations with a learned potential, and not DFT (92 atoms): 120 s on one shared H100.", "relaxations with a learned potential, and not DFT, 2 runs (92 to 98 atoms): 1 s each on one shared H100.", "rev-vdW-DF2 relaxation of a slab in our DFT code, 11 runs (92 to 98 atoms): 47 to 842 s each on 16 vCPUs (AMD EPYC, Intel Xeon).", "rev-vdW-DF2 single point on a slab in our DFT code, with a search for lower electronic states, 5 runs (92 to 98 atoms): 52 to 1,444 s each on 16 vCPUs (AMD EPYC, Intel Xeon).", "a search for a fragment's poses with the learned potential PET-MAD (90 atoms): 503 s on 16 vCPUs (AMD EPYC).", "a search for a fragment's poses among spectators with the learned potential PET-MAD (98 atoms): 1,841 s on 16 vCPUs (Intel Xeon).", "r²SCAN+rVV10 single point on a slab in our DFT code, with a search for lower electronic states, 3 runs (92 to 98 atoms): 500 to 1,943 s each on 16 vCPUs (AMD EPYC, Intel Xeon).", "optB88-vdW single point on a slab in our DFT code, with a search for lower electronic states, 3 runs (92 to 98 atoms): 88 to 737 s each on 16 vCPUs (AMD EPYC, Intel Xeon).", "RPBE single point on a slab in our DFT code, with a search for lower electronic states, 3 runs (92 to 98 atoms): 59 to 448 s each on 16 vCPUs (AMD EPYC, Intel Xeon).", "rev-vdW-DF2 force constants of an adsorbate by finite differences in our DFT code (98 atoms): 872 s on 16 vCPUs (AMD EPYC).", "rev-vdW-DF2 relaxation with a molecule's height held in our DFT code, with the learned potential PET-MAD choosing the steps, 2 runs (98 atoms): 214 to 692 s each on 16 vCPUs (AMD EPYC, Intel Xeon)."]}